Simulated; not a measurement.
{"formula": "SrMg3Ag2", "space_group": "C2/m", "property": "orbital make-up of the electronic states", "method": {"name": "r²SCAN, with Löwdin's projections of the states", "program": "our DFT code", "known_error": "In our tests on 61 crystals, our DFT code and VASP agreed within 0.05 eV on a centre and 1 point on a share nine times in ten, but another choice of orbitals often changes a share by 10 to 60% of itself, and typically moves a centre by 0.1 eV, or by 0.3 for an early metal's d and 0.7 for a metal's p."}, "notes": ["Our DFT code projects the states on free atoms' orbitals, made orthogonal by Löwdin's method, and our own script averages over energy, so counts and shares are approximate.", "A shell's centre is the mean energy of the middle 80% of its filled states, over all its element's atoms, and its marks are the means around their 10% and 90% points. Its count includes its share of the bonds, so a formally empty shell has one too.", "Energies are from the Fermi level, and states are counted down to −12 eV. A shell may have gaps between its marks, so its centre is a mean and needn't be a level. Weight in a distant band can pull a mark far out, and the centre too.", "Densities of states are of both spins, and are converged to about 5%, except beside narrow peaks and in dips. Those at the Fermi level are averaged over about 0.1 eV, so beside a steep edge they take in its tail.", "The empty d shell of Sr is projected on for the shares, and not for the counts.", "The d shell of Sr is wide enough to take in part of the neighbours' states, so its weight at the Fermi level can be too high."], "caution": "Some of these results are doubtful; see the notes after them.", "structure": {"cell": {"a": 16.847, "b": 4.556, "c": 8.702, "beta": 116.44}, "sites": [["Sr", "4i", 0.1493, 0, 0.069], ["Mg", "4i", 0.0386, 0, 0.367], ["Mg", "4i", 0.3164, 0, 0.5501], ["Mg", "4i", 0.4042, 0, 0.3171], ["Ag", "4i", 0.1902, 0, 0.6776], ["Ag", "4i", 0.4813, 0, 0.832]], "relaxed_in": "r²SCAN", "starting_structure": "a calculated one from the Alexandria database"}, "values": {"filled_shells": {"Ag 4d": {"electrons_per_atom": 9.9, "centre_eV": -5.25, "lower_mark_eV": -5.7, "upper_mark_eV": -4.8}}, "states_at_the_fermi_level_per_eV_per_atom": 0.42, "mean_states_per_eV_per_atom_in_ranges_from_the_fermi_level": {"−1.5 to 0 eV": 0.38, "−0.3 to 0 eV": 0.41, "0 to 0.3 eV": 0.53, "0 to 1.5 eV": 0.49}, "shares_at_the_fermi_level_percent": {"Sr 4d": 28, "Ag 4d": 2, "the rest": 70}, "states_at_the_fermi_level_per_eV_per_atom_of_its_element": {"Sr 4d": 0.7, "Ag 4d": 0.027}}, "ground_state": {"method": "r²SCAN", "program": "our DFT code", "energy_above_hull_meV_per_atom": 41, "magnetic_order": "none"}, "notes_on_the_results": {"notes": ["Within 1.5 eV of the Fermi level the density of states, per eV and atom and averaged over about 0.1 eV, is highest (0.56) at +0.20 eV. Within 1.5 eV of the Fermi level it is lowest (0.34) at −1.15 eV.", "The rest of the states lies in shells that aren't named, such as most elements' outer s, or in no orbital, as between the atoms. At the Fermi level it is so large that the named shells are a poor description. Most metals' empty p shells aren't projected on, so their neighbours' counts and shares take in part of that weight.", "The remaining notes are on the crystal's structure and ground state.", "Another structure of this formula, one from Alexandria in space group P6/mmm, lies 41 meV per atom below the crystal."]}, "run_times": {"this_property": ["Our DFT code, r²SCAN single point with density of states, 2 runs (12 atoms, 320 k-points, 2,025-point k-mesh for the density of states): 99 s to 2.1 min each on 16 vCPUs (Intel Xeon).", "Of these, the runs added for the analysis of the shells (methods run: r²SCAN) used 33 vCPU-minutes.", "Of these, the runs added for the analysis of the Fermi level (methods run: r²SCAN) used 26 vCPU-minutes.", "A calculation may also rest on runs that weren't added for it."]}}